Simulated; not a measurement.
{"formula": "K2Ca(CO3)2", "space_group": "R-3m", "property": "the elastic constants, and the bulk, shear and Young's moduli", "method": {"name": "small strains, starting from the crystal as relaxed in BLYP", "program": "our DFT code", "run_in": "BLYP", "as_run": ["Our DFT code strained the relaxed crystal, in BLYP."], "by_quantity": ["bulk modulus: BLYP, Hill's mean"], "in_general": "The cell is strained slightly along each independent direction, its atoms are relaxed, and the elastic constants are read from the stresses, in the ground state's own method and magnetic order. The moduli are Hill's means for a dense polycrystal at 0 K. They say how a perfect crystal gives at first, and nothing of when it yields or breaks. Our DFT code, VASP or ABINIT gives the forces and stresses, and our own scripts fit the constants to them. Outside our DFT code they also relax the atoms, and they correct VASP's stress for its cutoff."}, "notes": ["Our DFT code strained the relaxed crystal, in BLYP."], "caution": "Some of these results are doubtful; see the notes after them.", "structure": {"cell": {"a": 5.47, "c": 18.939}, "sites": [["K", "6c", 0, 0, 0.2105], ["Ca", "3a", 0, 0, 0], ["C", "6c", 0, 0, 0.4099], ["O", "18h", 0.1374, 0.8626, 0.5895]], "relaxed_in": "BLYP", "starting_structure": "a measured one from the Crystallography Open Database"}, "values": {"bulk_modulus_in_GPa": 37, "shear_modulus_in_GPa": 20, "Young's_modulus_in_GPa": 50}, "notes_on_the_results": {"notes": ["Elastic constants in GPa (atoms relaxed under strains of about 1%, x along a and y in the plane of a and b): C₁₁ = 102, C₁₂ = 29.5, C₁₃ = 17.4, C₃₃ = 40.3, C₄₄ = 11.5, C₁₄ = −7.9.", "A polycrystal, by Hill's mean: bulk modulus 37.2 GPa, shear modulus 19.7 GPa, Young's modulus 50.1 GPa, Poisson's ratio 0.28. The crystal is so anisotropic that the mean is only a rough guide, since Reuss's and Voigt's bounds put the shear modulus between 15.5 and 23.8 GPa."]}, "run_times": {"this_calculation": ["Our DFT code, BLYP relaxation in a fixed cell for the elastic constants, 5 runs (11 atoms, 128 k-points): from 4 s (1 step) to 12 s (6 steps) on 4 vCPUs (AMD EPYC), summing to 50 s."]}}